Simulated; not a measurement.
{"material": "amorphous SiO₂/largely crystalline HfO₂ with an oxide layer of 75% Ba and 25% Rb", "family": "dipole layers between amorphous silica and largely crystalline hafnia", "design": {"dopant": "Ba", "codopant": "Rb", "share": 25}, "added_cations_1e14_per_cm2": {"Ba": 5.44, "Rb": 1.81}, "method": "Learned potentials made this structure. NEP89 quenched the two films, and PET-MAD relaxed them, and then, with every mass set to 25 u, melted the middle of the stack at 5000 K, held it at 3200 K for 4.5 ps, cooled it to 1400 K in 9 ps and then to 100 K, and relaxed it. r²SCAN at 500 eV (PAW, Γ point, dipole correction) then relaxed it for up to 12 steps, towards 0.12 eV/Å. Atoms tagged 0 stayed where the potentials put them, and those tagged 2 moved as one body. The undoped stacks' and crystalline oxides' values were calculated beforehand in the DFT code, with the same PAW files. A threshold shift is the vacuum step of a blank, which is the same stack with a layer of HfO₂, less this stack's.", "check_against_measurements": "This method missed its check: for six elements, differences between mean shifts were 0.32 V off, where 0.25 was allowed and predicting no change gives 0.44. That supports a large change's direction, and not its size. The other quantities are unchecked. No measured shift was compared for Ba. No measured shift was compared for Rb.", "limits": "There is no silicon channel, gate metal or fixed charge, and the layer was put at the interface by hand. The potentials have no explicit long-range electrostatics. PET-MAD's energies favour large dipoles more than r²SCAN's do, so it probably exaggerates differences between layers. The slab's free faces can set its gap. The melt's height is fixed by an assumed volume for each oxide, which the added thickness mostly repeats.", "note": "This is one small glass. Its step scatters from glass to glass by 0.6 to 1.2 V, depending on the layer, so only the mean of many is a prediction. A state's shares are as the DFT code divides it among the atoms, and another division would give other shares.", "zero_of_the_shifts": "The blank only adds HfO₂ to HfO₂, which should shift nothing, yet its vacuum step lies 0.26 ± 0.05 V from that of the stack with no layer, for an unknown cause. So the zero of these shifts is unsure by about that much, and those from the blank were mostly more negative than the measured ones.", "threshold_shift_of_all_cells_V": {"mean": -1.419, "standard_error": 0.091, "cells": 123, "mean_from_the_stack_with_no_layer": -1.155}, "r2SCAN": {"vacuum_step_hafnia_less_silica_eV": -0.174, "slab_gap_eV": 4.063, "highest_filled_state_shares": {"Si": 0.02, "O": 0.95, "Hf": 0.0, "Ba": 0.02, "Rb": 0.0}, "lowest_empty_state_shares": {"Si": 0.01, "O": 0.43, "Hf": 0.54, "Ba": 0.02, "Rb": 0.0}, "threshold_shift_V": -1.442, "largest_force_left_eV_per_angstrom": 0.082, "dopants": {"Ba": {"effective_coordination_number": 5.85, "oxygen_bond_angstrom": 2.698, "share_of_its_oxygens_on_Si": 0.61, "share_of_its_oxygens_on_Hf": 0.46}, "Rb": {"effective_coordination_number": 4.48, "oxygen_bond_angstrom": 2.937, "share_of_its_oxygens_on_Si": 0.82, "share_of_its_oxygens_on_Hf": 0.55}}, "Si_O_Si_bridges": 40, "oxygens_on_one_Si": 16, "O_O_bonds": 0}, "structure_from_the_learned_potentials": {"cell_angstrom": [10.5, 10.5, 30.0], "elements": "Si O Si O O O O O O Si O O O O Si Si O Si O Si O O O O Si O Si Si O O Si O O Si Si Si O O O Si O Si O O O Si Si Si Si O O O O O O O O O O O Si Si O O Si O O Si O O O O Hf O O O O O O O O O O O Hf Hf Hf O Hf O O O O O Hf Hf O O Hf O Hf O O O Hf O O O O Hf Hf O O Hf O O O O Hf Hf O O Hf Hf O O Hf O O Hf O O O Hf Hf O O O Hf O Hf O Hf O O O Ba O Ba Rb O Ba O Ba O O Ba Rb Ba", "tags": "111010101100101011100001100001100000100110101101111001101110001000011100111121222112111212221112212122221211222122212111211211122111122112212222111111111111111", "positions_angstrom": [[4.981, 8.051, 11.725], [1.922, 2.037, 10.869], [2.174, 8.938, 12.715], [9.895, 1.526, 6.398], [8.167, 7.832, 11.51], [2.95, 8.216, 5.676], [4.91, 6.63, 12.34], [3.954, 6.67, 9.101], [6.416, 4.831, 14.849], [7.579, 4.277, 13.882], [7.539, 0.433, 5.63], [5.524, 9.154, 5.601], [2.306, 8.737, 14.312], [8.316, 4.594, 8.042], [7.638, 9.345, 11.715], [4.426, 3.384, 8.924], [1.886, 2.515, 13.489], [6.978, 5.292, 8.722], [10.098, 1.048, 10.398], [0.412, 2.685, 6.941], [1.203, 8.597, 7.587], [1.874, 0.763, 8.566], [1.94, 2.366, 6.525], [6.357, 6.734, 8.111], [7.256, 7.962, 17.631], [10.326, 4.081, 6.376], [7.068, 9.426, 6.071], [8.041, 10.284, 8.671], [0.317, 2.795, 8.57], [5.475, 8.278, 10.141], [2.384, 1.422, 12.336], [9.375, 7.399, 7.622], [2.1, 6.208, 7.17], [9.219, 7.242, 6.004], [4.06, 9.236, 6.331], [2.875, 1.327, 7.376], [8.335, 10.217, 12.83], [3.12, 4.274, 8.596], [8.546, 5.795, 5.679], [8.323, 6.213, 11.454], [6.07, 9.188, 12.286], [1.636, 7.568, 6.398], [9.927, 5.959, 11.245], [5.764, 4.244, 8.571], [7.42, 5.608, 10.245], [2.305, 2.451, 15.147], [8.265, 1.59, 6.507], [5.127, 7.655, 8.697], [0.637, 6.94, 10.813], [4.63, 2.93, 10.413], [7.532, 10.098, 10.208], [0.289, 7.352, 5.471], [3.415, 0.221, 6.332], [8.363, 6.821, 17.849], [1.264, 7.7, 12.119], [9.588, 9.929, 8.335], [8.926, 3.861, 14.642], [3.563, 8.887, 11.843], [7.905, 5.539, 12.82], [7.849, 1.303, 8.085], [10.303, 8.498, 8.385], [2.657, 5.803, 8.645], [1.626, 6.056, 9.881], [7.112, 9.356, 7.703], [8.732, 4.411, 6.498], [4.313, 8.902, 7.882], [8.168, 8.371, 5.47], [0.835, 1.622, 9.636], [1.594, 10.463, 12.482], [0.04, 8.137, 9.915], [4.19, 2.051, 8.021], [7.878, 3.098, 6.005], [4.593, 9.067, 18.14], [5.867, 5.711, 18.82], [2.516, 0.088, 18.754], [6.558, 2.049, 16.264], [0.753, 4.142, 24.529], [1.426, 2.796, 19.316], [4.254, 4.142, 24.529], [0.754, 9.391, 24.53], [9.506, 1.732, 22.52], [4.24, 0.346, 20.914], [0.838, 0.442, 20.84], [7.754, 9.39, 24.529], [7.981, 10.248, 18.971], [1.551, 4.169, 17.936], [2.48, 6.839, 20.35], [4.255, 9.39, 24.529], [4.924, 1.834, 17.129], [6.005, 9.708, 22.71], [6.002, 1.735, 22.52], [9.505, 9.707, 22.709], [6.663, 8.446, 19.181], [1.047, 7.917, 19.527], [2.298, 9.695, 16.119], [2.503, 8.24, 24.1], [4.251, 6.95, 24.467], [0.58, 9.369, 17.012], [9.505, 2.991, 24.102], [7.897, 9.362, 17.122], [4.255, 5.575, 22.999], [7.756, 4.141, 24.53], [7.757, 6.949, 24.47], [4.256, 1.701, 24.476], [9.671, 6.705, 19.703], [2.504, 4.46, 22.711], [9.25, 8.811, 19.602], [4.245, 10.487, 16.537], [9.505, 4.455, 22.707], [6.005, 2.99, 24.103], [9.505, 8.24, 24.101], [7.582, 0.729, 20.751], [0.754, 6.949, 24.474], [4.256, 0.328, 23.004], [2.498, 6.986, 22.516], [2.755, 5.523, 18.814], [0.755, 1.7, 24.475], [4.076, 2.856, 20.574], [4.513, 4.329, 19.279], [0.548, 9.838, 18.938], [2.506, 1.738, 22.521], [5.755, 0.4, 18.66], [5.989, 6.903, 20.361], [2.504, 2.992, 24.104], [3.928, 2.462, 15.259], [10.304, 5.076, 18.462], [2.529, 1.396, 20.329], [6.006, 4.458, 22.711], [6.005, 6.983, 22.518], [5.739, 1.576, 20.401], [7.919, 6.072, 20.698], [9.583, 0.797, 18.639], [6.084, 2.97, 18.943], [7.756, 0.325, 23.002], [0.754, 5.577, 23.0], [3.125, 8.222, 17.205], [4.307, 5.688, 20.922], [7.754, 1.699, 24.472], [0.756, 0.328, 23.003], [4.157, 8.025, 19.882], [7.757, 5.574, 23.0], [9.508, 6.983, 22.518], [6.004, 8.24, 24.1], [2.506, 9.712, 22.712], [5.804, 7.858, 16.934], [3.654, 3.359, 17.765], [4.711, 0.433, 10.193], [1.608, 3.688, 15.971], [9.559, 2.849, 20.293], [9.48, 8.224, 14.933], [3.952, 1.223, 12.483], [9.58, 1.984, 12.73], [7.044, 3.003, 12.977], [4.679, 4.103, 12.65], [1.694, 1.047, 15.618], [0.708, 5.777, 20.878], [7.824, 4.273, 16.969], [4.149, 6.235, 15.565], [6.018, 0.8, 14.127]]}, "structure_after_r2SCAN": {"cell_angstrom": [10.5, 10.5, 30.0], "elements": "Si O Si O O O O O O Si O O O O Si Si O Si O Si O O O O Si O Si Si O O Si O O Si Si Si O O O Si O Si O O O Si Si Si Si O O O O O O O O O O O Si Si O O Si O O Si O O O O Hf O O O O O O O O O O O Hf Hf Hf O Hf O O O O O Hf Hf O O Hf O Hf O O O Hf O O O O Hf Hf O O Hf O O O O Hf Hf O O Hf Hf O O Hf O O Hf O O O Hf Hf O O O Hf O Hf O Hf O O O Ba O Ba Rb O Ba O Ba O O Ba Rb Ba", "tags": "111010101100101011100001100001100000100110101101111001101110001000011100111121222112111212221112212122221211222122212111211211122111122112212222111111111111111", "positions_angstrom": [[4.989, 7.985, 11.679], [1.899, 2.023, 10.842], [2.176, 8.865, 12.642], [9.895, 1.526, 6.398], [8.189, 7.787, 11.515], [2.95, 8.216, 5.676], [4.93, 6.553, 12.265], [3.954, 6.67, 9.101], [6.328, 4.659, 14.746], [7.535, 4.169, 13.801], [7.539, 0.433, 5.63], [5.524, 9.154, 5.601], [2.306, 8.661, 14.225], [8.316, 4.594, 8.042], [7.641, 9.292, 11.7], [4.426, 3.384, 8.924], [1.866, 2.383, 13.435], [6.974, 5.288, 8.716], [10.078, 1.023, 10.358], [0.412, 2.685, 6.941], [1.203, 8.597, 7.587], [1.874, 0.763, 8.566], [1.94, 2.366, 6.525], [6.351, 6.717, 8.072], [7.117, 7.613, 17.504], [10.326, 4.081, 6.376], [7.068, 9.426, 6.071], [8.041, 10.284, 8.671], [0.317, 2.795, 8.57], [5.511, 8.247, 10.11], [2.368, 1.334, 12.263], [9.375, 7.399, 7.622], [2.1, 6.208, 7.17], [9.219, 7.242, 6.004], [4.06, 9.236, 6.331], [2.875, 1.327, 7.376], [8.329, 10.165, 12.816], [3.12, 4.274, 8.596], [8.546, 5.795, 5.679], [8.313, 6.168, 11.452], [6.073, 9.115, 12.258], [1.636, 7.568, 6.398], [9.909, 5.9, 11.205], [5.764, 4.244, 8.571], [7.407, 5.605, 10.232], [2.281, 2.281, 15.079], [8.265, 1.59, 6.507], [5.133, 7.64, 8.677], [0.606, 6.896, 10.783], [4.626, 2.907, 10.403], [7.535, 10.061, 10.2], [0.289, 7.352, 5.471], [3.415, 0.221, 6.332], [8.236, 6.486, 17.739], [1.257, 7.624, 12.079], [9.588, 9.929, 8.335], [8.86, 3.73, 14.586], [3.562, 8.805, 11.766], [7.91, 5.485, 12.818], [7.849, 1.303, 8.085], [10.303, 8.498, 8.385], [2.657, 5.803, 8.645], [1.606, 6.029, 9.854], [7.112, 9.356, 7.703], [8.732, 4.411, 6.498], [4.313, 8.902, 7.882], [8.168, 8.371, 5.47], [0.822, 1.609, 9.621], [1.585, 10.373, 12.362], [0.02, 8.111, 9.906], [4.19, 2.051, 8.021], [7.878, 3.098, 6.005], [4.474, 8.732, 18.015], [5.706, 5.332, 18.676], [2.357, -0.231, 18.574], [6.5, 1.771, 16.205], [0.6, 3.764, 24.378], [1.256, 2.466, 19.214], [4.102, 3.765, 24.379], [0.601, 9.014, 24.379], [9.353, 1.355, 22.369], [4.085, -0.027, 20.75], [0.703, 0.074, 20.685], [7.602, 9.012, 24.378], [7.84, 9.896, 18.844], [1.392, 3.846, 17.835], [2.332, 6.499, 20.207], [4.103, 9.013, 24.379], [4.85, 1.528, 17.05], [5.852, 9.33, 22.559], [5.85, 1.357, 22.37], [9.353, 9.33, 22.558], [6.524, 8.076, 19.056], [0.899, 7.563, 19.366], [2.193, 9.517, 16.073], [2.351, 7.863, 23.95], [4.098, 6.573, 24.316], [0.441, 9.108, 16.863], [9.353, 2.613, 23.952], [7.763, 9.008, 16.995], [4.102, 5.198, 22.849], [7.604, 3.764, 24.38], [7.604, 6.572, 24.319], [4.103, 1.323, 24.326], [9.526, 6.361, 19.594], [2.351, 4.082, 22.56], [9.106, 8.464, 19.48], [4.171, 10.214, 16.434], [9.353, 4.077, 22.556], [5.852, 2.613, 23.952], [9.353, 7.862, 23.95], [7.436, 0.361, 20.626], [0.602, 6.571, 24.323], [4.103, -0.049, 22.853], [2.346, 6.609, 22.365], [2.608, 5.178, 18.676], [0.603, 1.322, 24.325], [3.933, 2.493, 20.473], [4.344, 3.958, 19.169], [0.392, 9.491, 18.808], [2.354, 1.36, 22.371], [5.655, 0.047, 18.536], [5.834, 6.526, 20.21], [2.352, 2.615, 23.954], [3.904, 2.263, 15.176], [10.139, 4.713, 18.348], [2.377, 1.055, 20.176], [5.853, 4.081, 22.561], [5.853, 6.606, 22.367], [5.587, 1.2, 20.279], [7.762, 5.69, 20.555], [9.424, 0.456, 18.506], [5.927, 2.615, 18.835], [7.603, -0.052, 22.852], [0.601, 5.2, 22.849], [2.995, 7.952, 17.056], [4.149, 5.323, 20.775], [7.602, 1.322, 24.321], [0.603, -0.05, 22.852], [4.018, 7.658, 19.733], [7.604, 5.197, 22.85], [9.355, 6.606, 22.367], [5.852, 7.863, 23.949], [2.353, 9.334, 22.562], [5.664, 7.506, 16.813], [3.47, 2.946, 17.698], [4.767, 0.407, 10.165], [1.581, 3.547, 15.841], [9.383, 2.512, 20.157], [9.354, 7.936, 14.853], [3.935, 1.131, 12.399], [9.578, 1.91, 12.722], [7.029, 2.935, 12.837], [4.621, 4.023, 12.662], [1.636, 0.897, 15.563], [0.571, 5.423, 20.73], [7.69, 3.999, 16.918], [3.948, 5.928, 15.534], [6.006, 0.707, 14.024]]}, "run_times": ["melt and quench of 2 cells with the learned potential PET-MAD, 64 runs (159 atoms): 1,761 to 6,635 s each on 4 vCPUs (AMD EPYC, Intel Xeon).", "r²SCAN relaxation, 123 runs (159 atoms): 126 to 4,817 s each on 16 vCPUs (AMD EPYC, Intel Xeon).", "HSE06 single point, 4 runs (159 atoms): 655 to 1,001 s each on 16 vCPUs (Intel Xeon)."]}